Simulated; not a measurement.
{"formula": "Ti3Al5", "space_group": "Pmmm", "property": "orbital make-up of the electronic states", "method": {"name": "r²SCAN, with Löwdin's projections of the states", "program": "our DFT code", "known_error": "In our tests on 61 crystals, our DFT code and VASP agreed within 0.05 eV on a centre and 1 point on a share nine times in ten, but another choice of orbitals often changes a share by 10 to 60% of itself, and typically moves a centre by 0.1 eV, or by 0.3 for an early metal's d and 0.7 for a metal's p."}, "notes": ["Our DFT code projects the states on free atoms' orbitals, made orthogonal by Löwdin's method, and our own script averages over energy, so counts and shares are approximate.", "A shell's centre is the mean energy of the middle 80% of its filled states, over all its element's atoms, and its marks are the means around their 10% and 90% points. Its count includes its share of the bonds, so a formally empty shell has one too.", "Energies are from the Fermi level, and states are counted down to −17 eV. A shell may have gaps between its marks, so its centre is a mean and needn't be a level. Weight in a distant band can pull a mark far out, and the centre too.", "Densities of states are of both spins, and are converged to about 5%, except beside narrow peaks and in dips. Those at the Fermi level are averaged over about 0.1 eV, so beside a steep edge they take in its tail.", "The rest of the states lies in shells that aren't named, such as most elements' outer s, or in no orbital, as between the atoms. Most metals' empty p shells aren't projected on, so their neighbours' counts and shares take in part of that weight."], "caution": "The crystal's structure or ground state is in some doubt; see the notes after the results.", "structure": {"cell": {"a": 3.901, "b": 4.02, "c": 8.078}, "sites": [["Ti", "1a", 0, 0, 0], ["Ti", "2s", 0.5, 0, 0.2652], ["Al", "1c", 0, 0, 0.5], ["Al", "1f", 0.5, 0.5, 0], ["Al", "1h", 0.5, 0.5, 0.5], ["Al", "2r", 0, 0.5, 0.2423]], "relaxed_in": "r²SCAN", "starting_structure": "a calculated one from the Materials Project"}, "values": {"filled_shells": {"Ti 3d": {"electrons_per_atom": 3.0, "centre_eV": -1.52, "lower_mark_eV": -4.2, "upper_mark_eV": -0.2}, "Al 3p": {"electrons_per_atom": 2.3, "centre_eV": -3.48, "lower_mark_eV": -7.4, "upper_mark_eV": -1.0}}, "states_at_the_fermi_level_per_eV_per_atom": 0.52, "mean_states_per_eV_per_atom_in_ranges_from_the_fermi_level": {"−1.5 to 0 eV": 0.62, "−0.3 to 0 eV": 0.66, "0 to 0.3 eV": 0.43, "0 to 1.5 eV": 0.63}, "shares_at_the_fermi_level_percent": {"Ti 3d": 74, "Al 3p": 16, "the rest": 10}, "states_at_the_fermi_level_per_eV_per_atom_of_its_element": {"Ti 3d": 1.04, "Al 3p": 0.13}}, "ground_state": {"method": "r²SCAN", "program": "our DFT code", "energy_above_hull_meV_per_atom": 14, "magnetic_order": "none"}, "notes_on_the_results": {"notes": ["Within 1.5 eV of the Fermi level the density of states, per eV and atom and averaged over about 0.1 eV, is highest (1.03) at the upper end of that range. Within 1.5 eV of the Fermi level it is lowest (0.42) at +0.15 eV.", "The remaining notes are on the crystal's structure and ground state.", "Another structure of this formula, one from Alexandria in space group I4/mmm, lies 6 meV per atom below the crystal."]}, "run_times": {"this_property": ["Our DFT code, r²SCAN single point with density of states (8 atoms, 405 k-points, 2,176-point k-mesh for the density of states): 11 s on 16 vCPUs (AMD EPYC)."]}}